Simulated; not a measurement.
{"material": "amorphous Ge₄₉Te₅₁", "family": "infrared chalcogenide glasses", "design": {"base": "Te", "second": "Ge", "second_percent": 49, "third": null, "third_percent": 0, "fourth": null, "fourth_percent": 0}, "nominal_atomic_percent": {"Ge": 49.0, "Te": 51.0}, "method": "One cell of this glass, which learned potentials quenched from the melt and DFT then relaxed. One cell's values scatter about the glass's. The melts were cooled under a load, which was chosen to bring six trial glasses near their measured densities. So fast a quench leaves more disorder than a real glass has, and the composition may really crystallise or unmix. VASP then calculated the cells in r²SCAN+rVV10 at one k-point, without spin. A cell counts as relaxed if no force is over 0.15 eV/Å. A learned potential proposes how the ions follow a strain or a field, and directions in which it slides are pinned. That can leave one cell's modulus a fifth too high. The moduli are Voigt's averages, an upper bound. Neighbours are counted within 0.4 Å of the sum of their covalent radii but not across four-membered rings, and their means are over the atoms. The mean bond length averages each kind of bond's median. The formation energy is from the elements' crystals and molecules, whose runs had their own cutoff and k-meshes, with no correction. The electrons' responses are plain r²SCAN's. The spectrum is of independent electrons on a finer mesh, with the empty bands raised by HSE06's shift. Tauc's line is fitted where α is 100,000 to 400,000 per cm. The index is at 1550 nm, from that spectrum alone. The index leaves out the defects' absorption, below the Tauc gap or under 0.25 eV in r²SCAN. A nearly gapless cell's index can be a fifth from the others'.", "check_against_measurements": {"summary": "Against measurements on chalcogenide films and glasses, this method's mean error, and its root-mean-square error in a change, were: density 3% low and 4% (32 cases, and 1 with no value); Young's modulus 14% low and 20% (32 cases); index 7% high and 11% (18 cases); dielectric constant κ 4% high and 24% (8 cases, and 2 with no value); Tauc gap 22% low and 29% (27 cases). Over amorphous materials of all sorts, they were 1% high and 2% for 50 bond lengths, and 1% high and 13% for 53 coordination numbers. Between like materials the Tauc gap did no better than predicting no change. There were too few cases to judge dielectric constant κ. No formation energy or thermal conductivity was compared.", "properties": {"density": {"bar": "met", "least_change_taken_as_resolved": "10%"}, "Young's modulus": {"bar": "missed, with an error in a change of 20%, against a bar of 13% and 44% for predicting no change", "least_change_taken_as_resolved": "22%"}, "refractive index": {"bar": "missed, with an error in a change of 11%, against a bar of 3.5% and 22% for predicting no change", "least_change_taken_as_resolved": "13%"}, "mean bond length": {"bar": "missed, with an error in a change of 2.7% among films, against a bar of 2% and 22% for predicting no change", "least_change_taken_as_resolved": "4%"}, "mean coordination number": {"bar": "missed, with an error in a change of 13% (15% among films), against a bar of 10% and 69% for predicting no change", "least_change_taken_as_resolved": "17%"}}, "failed": {"Tauc gap, between like materials": "an error in a change of 29%, against a bar of 9% and 24% for predicting no change"}}, "atoms_in_the_cell": {"Ge": 49, "Te": 51}, "density_g_per_cm3": 5.478, "youngs_modulus_gpa": 30.384, "mean_coordination": 3.06, "mean_bond_length_angstrom": 2.667, "formation_energy_ev_per_atom": 0.054, "static_dielectric_constant": 28.025, "refractive_index": 4.98, "tauc_gap_ev": 0.357, "bulk_modulus_gpa": 24.512, "shear_modulus_gpa": 11.746, "electronic_dielectric_constant": 17.763, "hse06_gap_between_levels_at_gamma_ev": 0.684, "failures": [], "structure_from_the_learned_potential": {"cubic_cell_side_angstrom": 14.531, "positions_angstrom": {"Ge": [[8.971, 8.469, 14.177], [2.947, 10.991, 8.543], [0.774, 5.36, 7.504], [10.523, 14.45, 5.615], [2.86, 10.045, 14.068], [13.938, 5.02, 5.468], [4.853, 0.394, 7.204], [10.453, 8.536, 4.144], [7.949, 14.153, 13.251], [13.609, 6.986, 13.582], [6.149, 9.04, 2.683], [5.144, 1.259, 2.024], [6.452, 5.134, 0.286], [11.855, 10.635, 5.244], [7.22, 10.083, 0.508], [9.713, 7.514, 1.851], [10.962, 11.248, 0.322], [5.395, 8.631, 5.108], [0.812, 8.719, 5.34], [14.054, 9.613, 11.345], [12.4, 14.32, 12.138], [10.719, 0.626, 0.92], [8.092, 7.044, 12.314], [5.664, 13.195, 13.641], [5.863, 8.389, 9.379], [3.794, 2.161, 14.243], [2.296, 9.821, 3.688], [2.799, 5.892, 14.027], [13.776, 6.045, 9.318], [7.754, 2.626, 8.378], [7.943, 10.759, 6.482], [2.186, 7.226, 6.751], [6.617, 12.867, 7.127], [12.476, 3.902, 12.539], [1.526, 2.0, 5.797], [10.034, 6.522, 8.598], [11.281, 6.069, 13.194], [1.503, 12.988, 5.882], [0.16, 12.979, 9.749], [2.598, 12.32, 0.742], [8.13, 4.927, 9.212], [0.297, 3.341, 13.456], [10.768, 2.179, 4.384], [13.922, 14.43, 3.285], [5.526, 4.506, 11.531], [6.9, 8.587, 7.061], [6.954, 1.62, 3.943], [8.07, 13.908, 8.905], [1.401, 13.77, 13.546]], "Te": [[1.992, 3.137, 8.095], [1.046, 3.709, 3.941], [10.359, 11.217, 7.399], [13.976, 0.37, 5.982], [6.956, 1.812, 0.079], [12.504, 2.114, 2.377], [3.745, 14.381, 12.324], [8.913, 12.294, 10.776], [5.561, 10.597, 13.061], [8.086, 13.932, 4.643], [7.165, 6.586, 2.533], [3.026, 8.178, 8.963], [6.102, 2.721, 6.252], [10.8, 1.802, 12.824], [14.424, 9.457, 14.054], [13.688, 7.222, 4.02], [9.915, 1.176, 8.271], [8.404, 4.438, 11.861], [3.374, 0.445, 4.785], [0.97, 11.821, 2.727], [8.51, 10.416, 3.899], [12.419, 7.967, 8.29], [0.077, 0.742, 11.166], [11.018, 5.362, 1.208], [8.598, 12.43, 0.876], [4.004, 10.864, 5.393], [5.456, 6.966, 12.806], [14.239, 10.699, 6.698], [1.724, 11.245, 11.146], [12.041, 9.501, 1.973], [4.091, 4.506, 1.423], [12.452, 3.863, 9.931], [6.364, 1.1, 10.025], [5.534, 5.484, 9.007], [11.699, 12.887, 3.595], [8.79, 3.19, 3.015], [3.399, 8.447, 1.693], [8.735, 8.368, 10.123], [8.629, 6.789, 6.303], [2.637, 3.788, 12.13], [5.05, 12.999, 1.73], [11.702, 12.686, 10.219], [11.619, 4.02, 6.092], [0.642, 7.039, 11.39], [3.943, 6.443, 5.034], [10.618, 9.867, 12.692], [2.263, 13.9, 8.378], [0.369, 5.356, 0.713], [5.531, 11.408, 9.303], [1.183, 1.458, 0.647], [12.698, 13.29, 0.078]]}}, "structure_relaxed_by_dft": {"cubic_cell_side_angstrom": 14.504, "positions_angstrom": {"Ge": [[9.102, 8.248, 14.072], [2.935, 11.072, 8.267], [0.832, 5.408, 7.428], [10.406, 14.308, 5.672], [3.074, 10.096, 13.814], [13.98, 4.927, 5.435], [4.775, 14.469, 6.82], [10.261, 8.497, 4.155], [8.395, 13.962, 13.202], [13.569, 7.032, 13.482], [6.067, 8.691, 2.36], [5.134, 1.392, 1.996], [6.238, 4.534, 0.031], [11.558, 10.584, 5.178], [7.372, 9.883, 0.416], [9.677, 7.277, 1.861], [11.163, 11.088, 0.291], [5.446, 8.546, 4.863], [0.717, 8.674, 5.065], [14.061, 9.621, 11.182], [12.458, 14.394, 12.095], [10.814, 0.266, 1.311], [7.967, 7.19, 12.117], [5.968, 13.268, 13.67], [5.668, 8.07, 9.321], [3.587, 2.111, 14.305], [2.246, 9.833, 3.483], [2.764, 5.921, 13.949], [13.803, 6.095, 9.249], [7.619, 2.748, 8.349], [7.89, 10.689, 6.503], [2.14, 7.279, 6.527], [6.64, 12.748, 7.354], [12.369, 3.901, 12.391], [1.494, 1.876, 5.957], [10.131, 6.544, 8.611], [11.203, 6.04, 13.242], [1.22, 13.148, 7.286], [0.085, 13.059, 9.626], [2.798, 12.301, 0.593], [7.828, 5.171, 8.969], [0.186, 3.373, 13.468], [10.72, 2.115, 4.569], [13.975, 0.016, 3.757], [5.581, 4.616, 11.846], [6.758, 8.514, 6.973], [6.793, 1.73, 4.024], [7.941, 14.005, 9.145], [1.623, 13.664, 13.298]], "Te": [[2.099, 3.226, 8.114], [1.072, 3.477, 3.967], [10.261, 11.017, 7.545], [13.737, 0.615, 6.464], [7.242, 2.04, 0.471], [12.476, 2.076, 2.539], [4.024, 14.376, 12.309], [8.743, 12.356, 11.027], [5.766, 10.675, 12.976], [7.988, 13.98, 4.527], [7.115, 6.235, 2.198], [2.914, 8.397, 8.743], [5.712, 2.435, 6.419], [10.762, 1.793, 12.838], [14.447, 9.504, 13.908], [13.574, 7.025, 3.915], [9.758, 1.225, 8.275], [8.379, 4.614, 11.712], [3.072, 0.056, 4.776], [1.052, 11.873, 2.463], [8.433, 10.471, 3.917], [12.421, 8.054, 8.316], [0.121, 0.848, 10.984], [11.02, 5.115, 1.21], [8.773, 12.217, 0.876], [4.056, 10.765, 5.165], [5.356, 7.244, 12.548], [14.055, 10.696, 6.218], [1.74, 11.331, 10.912], [12.094, 9.432, 2.054], [3.919, 4.442, 1.429], [12.528, 3.874, 9.785], [6.426, 1.364, 10.234], [5.143, 5.286, 9.115], [11.72, 12.995, 3.524], [8.637, 3.576, 3.982], [3.456, 8.461, 1.483], [8.826, 8.533, 9.987], [8.714, 6.927, 6.243], [2.482, 3.74, 12.163], [5.207, 13.054, 1.706], [12.004, 12.622, 10.224], [11.614, 4.093, 6.118], [0.714, 7.081, 11.318], [3.937, 6.367, 4.908], [10.633, 9.817, 12.583], [3.046, 0.079, 8.763], [0.364, 5.434, 0.715], [5.378, 11.414, 9.311], [1.009, 1.326, 0.52], [12.79, 13.255, 0.064]]}}, "run_times": ["melt and quench on a learned NEP in LAMMPS, and an anneal on PET-MAD-S 1.6, 6 runs (100 atoms): 895 to 1,823 s each on 4 vCPUs (AMD EPYC).", "r²SCAN+rVV10 relaxation in VASP, 5 runs (100 atoms): 539 to 1,268 s each on 16 vCPUs (AMD EPYC, Intel Xeon).", "r²SCAN response to a field in VASP, 2 runs (100 atoms): 1,639 to 1,883 s each on 16 vCPUs (Intel Xeon).", "r²SCAN+rVV10 force constants in VASP, 2 runs (100 atoms): 369 to 578 s each on 16 vCPUs (AMD EPYC, Intel Xeon).", "r²SCAN+rVV10 elastic constants in VASP, 5 runs (100 atoms): 666 to 1,557 s each on 16 vCPUs (AMD EPYC, Intel Xeon).", "HSE06 levels in VASP, 4 runs (100 atoms): 142 to 271 s each on 16 vCPUs (AMD EPYC, Intel Xeon).", "r²SCAN optical spectrum in VASP, 4 runs (100 atoms): 361 to 577 s each on 16 vCPUs (AMD EPYC, Intel Xeon).", "r²SCAN response to a field in VASP, with no result, 2 runs: 49 to 136 s each on 16 vCPUs (AMD EPYC, Intel Xeon)."]}